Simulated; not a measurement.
{"formula": "VO(SeO3)·H2O", "space_group": "P-1", "property": "effective masses", "method": {"name": "r²SCAN+U+rVV10 without spin–orbit coupling or phonons, as the bare bands' conductivity masses, averaged over each edge's carriers at 300 K", "program": "The DFT code and BoltzTraP2 26.3.1"}, "notes": ["A carrier's mass is the harmonic mean over directions.", "The distance to the next band is the least at one k-point, among the states within 0.1 eV of the edge.", "The moments are held in their order, which a real crystal may have lost at 300 K. Another order, even of nearly the same energy, can halve or double a heavy mass.", "Values are capped at 50 mₑ. A heavier mass is only rough, and the interpolation's noise can make it far too light.", "These masses can depend strongly on the U, and with the same U two codes differed by a quarter in one of our tests. Real carriers in such a crystal may hop as small polarons, which are left out.", "The remaining notes are on the crystal's structure and ground state.", "r²SCAN+U+rVV10 can choose the wrong magnetic order, or give one to a crystal that really has none.", "A U can give moments to a compound with one d electron that really has none, as it does the metal SrVO₃, and VO₂, whose ions really pair."], "caution": "Some of these results are doubtful; see the notes after them.", "values": {"electron_mass_mₑ": 4.3, "electron_masses_by_direction_mₑ": {"at 2° from c": 1.5, "at 12° from the normal to the bc plane": 29, "at 13° from b": "over 50"}, "electron_mass_within_layers_mₑ": 2.9, "electron_density_of_states_mass_mₑ": 6.6, "effective_density_of_conduction_states_at_300_K_per_cm3": 4.2e+20, "distance_to_the_next_conduction_band_of_its_spin_eV": 0.08, "hole_mass_mₑ": 46, "hole_masses_by_direction_mₑ": {"at 42° from the normal to the ab plane": 25, "at 35° from c": 45, "at 25° from a": "over 50"}, "hole_mass_within_layers_mₑ": 32, "hole_density_of_states_mass_mₑ": 17, "effective_density_of_valence_states_at_300_K_per_cm3": 1.8e+21, "distance_to_the_next_valence_band_of_its_spin_eV": 0.12}, "structure": {"cell": {"a": 5.813, "b": 6.063, "c": 6.291, "alpha": 93.62, "beta": 101.24, "gamma": 116.15}, "sites": [["V", "2i", 0.2273, 0.2092, 0.1891], ["H", "2i", 0.312, 0.7973, 0.0496], ["H", "2i", 0.4777, 0.8892, 0.2939], ["Se", "2i", 0.1522, 0.308, 0.6596], ["O", "2i", 0.1105, 0.4016, 0.2103], ["O", "2i", 0.1273, 0.1111, 0.8585], ["O", "2i", 0.307, 0.1918, 0.5129], ["O", "2i", 0.3611, 0.92, 0.1788], ["O", "2i", 0.3976, 0.5776, 0.8065]], "relaxed_in": "r²SCAN+U+rVV10 (U = 1 eV on V)", "starting_structure": "a calculated one from the Materials Project"}, "ground_state": {"method": "r²SCAN+U+rVV10", "program": "dft", "energy_above_hull_meV_per_atom": 7, "magnetic_order": "antiferromagnetic", "kind_of_order_is_decided_in_this_method": false}, "notes_on_the_results": {"notes": ["Electrons: 1.53 mₑ at 2° from c, 29.2 at 12° from the normal to the bc plane and 60 at 13° from b, with a harmonic mean of 4.27. Within the layers the mass runs from 1.54 mₑ along c to 31.5 at 28° from the normal to the ac plane, with a harmonic mean of 2.93. Their density-of-states mass, with all bands and valleys, is 6.58 mₑ. At the edge's own wavevector, the next band of its spin lies 0.12 eV higher. Among the states within 0.1 eV of the edge, that vertical distance falls to about 0.08 eV.", "Holes: 25.1 mₑ at 42° from the normal to the ab plane, 45.1 at 35° from c and 300 at 25° from a, with a harmonic mean of 46.0. Within the layers the mass runs from 25.2 mₑ at 41° from the normal to the ab plane to 45.4 at 35° from c, with a harmonic mean of 32.4. Their density-of-states mass, with all bands and valleys, is 17.4 mₑ. At the edge's own wavevector, the next band of its spin lies 0.15 eV lower. Among the states within 0.1 eV of the edge, that vertical distance falls to about 0.12 eV.", "The gap of these bands, 2.19 eV, is well under HSE06's, 3.74, but HSE06 can overstate the gaps of such compounds, so either may be the nearer.", "The magnetic cell is twice as large as the crystal's primitive cell. That folds the bands, so the next band can be the same one, brought from another wavevector.", "The remaining notes are on the crystal's structure and ground state.", "The magnetic order is undecided, since the lowest states are too close to rank with confidence.", "The gap depends on the order: in r²SCAN+U+rVV10 and on the same k-points, another state, with a net moment of 1.0 μB per formula unit, has a gap that is 0.19 eV narrower."], "on_the_method": {"known_error": "We have no test on magnets or on bands as narrow as its electrons' and holes', whose masses depend strongly on the functional and the U, and whose real carriers often hop as small polarons."}}, "run_times": {"this_property": ["r²SCAN+U+rVV10 single point with band energies, 5 runs (36 atoms, 108 k-points, spin-polarised): from 97 s (bands at 76 k-points) to 4.2 min (bands at 320 k-points) on 16 vCPUs, summing to 15 min.", "BoltzTraP2, band interpolation and Boltzmann transport (36 atoms, 12 bands, 597 irreducible k-points): 10 s on 4 vCPUs (AMD EPYC).", "Together these used 4.0 vCPU-hours."]}}